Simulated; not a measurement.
{"formula": "Co4Ni5", "space_group": "I4/m", "property": "magnetic moments under pressure", "method": {"name": "r²SCAN, from cells of slightly less and more volume with the shape and atoms relaxed, at 0 K", "program": "dft", "known_error": "In our tests of r²SCAN on three strongly magnetic metals, the net moment's fall with pressure was within 12% of the measured one in two of them, but three times too small in YFe₂, and in 29 crystals whose d ln m/d ln V was 1 or more, another meta-GGA found no magnetic order in half, and typically differed by a factor of two in the rest."}, "notes": ["The remaining notes are on the crystal's structure and ground state.", "r²SCAN puts the magnetic metals Cr, Fe and Co too low in energy beside many of their compounds, so one that has been made can seem unstable, most of all where that element is among its competing phases.", "r²SCAN can give a metal moments that are too large, or that the real one lacks, and can choose the wrong order."], "caution": "Some of these results are doubtful; see the notes after them.", "structure": {"cell": {"a": 8.692, "c": 2.55}, "sites": [["Co", "8h", 0.0311, 0.3372, 0], ["Ni", "2a", 0, 0, 0], ["Ni", "8h", 0.3187, 0.3488, 0]], "relaxed_in": "r²SCAN", "starting_structure": "a calculated one from the Alexandria database"}, "values": {"log_moment_slope_with_log_volume": 0.4, "hydrostatic_bulk_modulus_GPa": 217}, "ground_state": {"method": "r²SCAN", "program": "dft", "energy_above_hull_meV_per_atom": 76, "magnetic_order": "ferromagnetic"}, "notes_on_the_results": {"notes": ["With 2% less and more volume (steps of 0.02 in ln V), and the shape and atoms relaxed, in the same magnetic order, the pressure changes by +4.55 and −4.14 GPa, which is a bulk modulus of 217 GPa. Each 1% of volume changes a by 0.33% and c by 0.34%.", "The integral of the spin density's size, which is 1.44 μB per atom, changes by −0.82% when squeezed and by +0.76% when stretched, so d ln m/d ln V is 0.40. The net moment changes by −0.061 and +0.052 μB per formula unit.", "A small strain leads to a lower energy, so the structure may be unstable, and these results are for it with its symmetry kept.", "The remaining notes are on the crystal's structure and ground state.", "The search of magnetic orders also led to another form, with space group C2/m and 10.61 Å³ per atom, which is 48 meV per atom lower.", "Another structure of this formula, one from Alexandria in space group I4/mmm, lies 53 meV per atom below the crystal."]}, "run_times": {"this_property": ["r²SCAN relaxation in a fixed cell, 7 runs (9 atoms, 1,029 k-points, spin-polarised): from 29 s (1 step) to 45 s (3 steps) on 16 vCPUs, summing to 4.2 min."]}}